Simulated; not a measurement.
{"formula": "Mg2SbS", "space_group": "R-3m", "property": "Bader charges", "method": {"name": "r²SCAN, with Bader's analysis of the density", "program": "our DFT code", "known_error": "In our tests on over 100 crystals, our DFT code's and VASP's mean charges of an element differed by 0.01 e in the median, and by about 0.3 e at most, in perchlorates, where our DFT code's match a calculation with all the electrons."}, "notes": ["A Bader charge is not an oxidation state: in a salt it's usually smaller, and in an alloy it also counts how the atoms share the space.", "Our own script averages the atoms' charges, and gives any maximum of the density on a bond between two like atoms of a non-metal or metalloid to those atoms.", "Electrons between the atoms, as in an electride, count as an atom's unless the density has a maximum there.", "The values leave out spin–orbit coupling."], "structure": {"cell": {"a": 3.742, "c": 21}, "sites": [["Mg", "6c", 0, 0, 0.2372], ["Sb", "3a", 0, 0, 0], ["S", "3b", 0, 0, 0.5]], "relaxed_in": "r²SCAN", "starting_structure": "a calculated one from the Alexandria database"}, "values": {"mean_charges_e": {"Mg": 1.65, "Sb": -1.53, "S": -1.77}, "mean_basin_volumes_Å3": {"Mg": 6.2, "Sb": 40.8, "S": 31.6}}, "ground_state": {"method": "r²SCAN", "program": "our DFT code", "energy_above_hull_meV_per_atom": 115, "magnetic_order": "none"}, "run_times": {"this_property": ["Our DFT code, r²SCAN single point with Bader charges (4 atoms, 2,916 k-points): 17 s on 4 vCPUs (AMD EPYC)."]}}